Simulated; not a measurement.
{"formula": "CrIr5", "space_group": "P-62m", "property": "Bader charges", "method": {"name": "r²SCAN, with Bader's analysis of the density", "program": "our DFT code", "known_error": "In our tests on over 100 crystals, our DFT code's and VASP's mean charges of an element differed by 0.01 e in the median, and by about 0.3 e at most, in perchlorates, where our DFT code's match a calculation with all the electrons."}, "notes": ["Sites are numbered by element in the order of the structure's list, and are given only where an element's atoms differ by 0.05 e or more.", "A Bader charge is not an oxidation state: in a salt it's usually smaller, and in an alloy it also counts how the atoms share the space.", "Our own script averages the atoms' charges, and gives any maximum of the density on a bond between two like atoms of a non-metal or metalloid to those atoms.", "Electrons between the atoms, as in an electride, count as an atom's unless the density has a maximum there.", "The values leave out spin–orbit coupling.", "The remaining notes are on the crystal's structure and ground state.", "r²SCAN puts the magnetic metals Cr, Fe and Co too low in energy beside many of their compounds, so one that has been made can seem unstable, most of all where that element is among its competing phases.", "r²SCAN can give a metal moments that are too large, or that the real one lacks, and can choose the wrong order."], "caution": "The crystal's structure or ground state is in some doubt; see the notes after the results.", "values": {"mean_charges_e": {"Cr": 1.1, "Ir": -0.22}, "charges_of_unlike_sites_e": {"Ir1": -0.25, "Ir2": -0.2}, "mean_basin_volumes_Å3": {"Cr": 8.9, "Ir": 14.9}}, "structure": {"cell": {"a": 4.717, "c": 4.339}, "sites": [["Cr", "1a", 0, 0, 0], ["Ir", "2c", "1/3", "2/3", 0], ["Ir", "3g", 0.333, 0, 0.5]], "relaxed_in": "r²SCAN", "starting_structure": "a calculated one from the Alexandria database"}, "ground_state": {"method": "r²SCAN", "program": "our DFT code", "energy_above_hull_meV_per_atom": 86, "magnetic_order": "antiferromagnetic"}, "notes_on_the_results": {"notes": ["The remaining notes are on the crystal's structure and ground state.", "Another structure of this formula, one from Alexandria in space group Cmmm, lies 63 meV per atom below the crystal.", "A non-collinear magnetic order, of which none was calculated, is likely to be lower."]}, "run_times": {"this_property": ["Our DFT code, r²SCAN single point with Bader charges (12 atoms, 540 k-points, spin-polarised): 38 s on 16 vCPUs (AMD EPYC)."]}}